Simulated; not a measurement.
{"material": "amorphous Co₄₆Fe₂₉B₂₀Ta₅", "nominal_atomic_percent": {"B": 20.0, "Co": 46.0, "Fe": 29.0, "Ta": 5.0}, "how_its_cells_were_made": "The learned potential PET-OMat-S 1.0 cooled 4 melts of about 100 atoms (starting temperature 2500 to 3000 K) at 68 to 83 K/ps, with its pressure corrected to DFT's, to 45% of their starting temperature, and then to 300 K in a few ps. VASP, in r²SCAN at one k-point, with collinear spin from a ferromagnetic start, then relaxed each glass's atoms and volume at 0 K. So fast a quench leaves more disorder than a real glass has, and the composition may really crystallise or unmix.", "cell": "Number 4 of 4. One cell's values scatter about the glass's.", "atoms_in_the_cell": {"B": 20, "Co": 47, "Fe": 29, "Ta": 5}, "structure": {"method": "A learned potential's quench, relaxed in r²SCAN by VASP.", "cubic_cell_side_angstrom": 10.163, "positions_angstrom": {"B": [[8.72, 4.15, 0.96], [0.56, 4.81, 6.05], [4.62, 6.73, 8.72], [4.81, 7.05, 3.39], [9.84, 3.51, 6.91], [5.62, 9.61, 2.59], [2.88, 0.84, 3.36], [1.56, 8.69, 8.84], [2.16, 4.96, 10.05], [8.54, 8.33, 3.17], [5.74, 4.0, 2.5], [7.86, 6.87, 8.2], [6.96, 1.94, 7.85], [7.44, 0.68, 4.92], [0.73, 5.98, 10.13], [9.4, 4.74, 3.73], [4.16, 6.91, 0.23], [8.17, 0.12, 0.61], [3.41, 4.01, 7.81], [5.37, 4.95, 5.44]], "Co": [[9.85, 9.95, 2.27], [5.84, 1.5, 6.24], [5.03, 5.77, 1.74], [0.4, 3.96, 0.2], [0.0, 10.04, 10.07], [8.33, 0.91, 8.85], [8.51, 1.9, 6.37], [5.78, 0.28, 8.4], [1.19, 5.35, 3.94], [4.13, 5.0, 9.71], [3.75, 1.5, 7.58], [8.88, 2.01, 1.01], [6.4, 1.97, 2.18], [2.55, 9.31, 0.37], [4.68, 5.36, 7.26], [6.66, 3.79, 6.84], [8.48, 7.86, 6.59], [7.55, 10.12, 2.75], [2.35, 9.55, 7.01], [6.19, 9.61, 0.63], [4.69, 6.93, 5.38], [8.16, 4.28, 5.18], [8.98, 5.48, 7.16], [7.59, 5.94, 1.68], [1.99, 9.28, 2.5], [0.39, 7.74, 3.26], [4.48, 3.02, 0.97], [2.57, 3.07, 9.38], [0.88, 1.16, 3.69], [7.88, 3.81, 2.71], [3.2, 1.13, 5.3], [6.54, 1.75, 10.09], [6.24, 7.23, 10.14], [4.15, 1.09, 9.89], [2.42, 6.94, 9.43], [8.47, 8.23, 1.11], [2.45, 4.08, 1.75], [5.97, 7.82, 7.56], [6.59, 4.14, 0.55], [8.7, 6.65, 4.29], [0.04, 3.25, 4.92], [4.07, 9.1, 3.99], [8.8, 5.88, 9.83], [0.2, 3.3, 2.54], [6.91, 6.13, 6.16], [4.12, 0.52, 1.9], [4.19, 2.59, 3.21]], "Fe": [[4.26, 8.82, 9.09], [6.21, 3.21, 4.4], [2.72, 5.23, 5.88], [3.14, 7.39, 7.19], [0.28, 2.15, 8.63], [1.87, 3.11, 6.85], [2.7, 7.21, 4.09], [3.97, 4.95, 3.69], [2.19, 3.1, 4.12], [4.6, 9.46, 6.36], [0.77, 1.3, 6.05], [0.61, 7.91, 0.75], [6.54, 5.39, 8.65], [0.99, 5.01, 8.17], [2.45, 6.5, 1.71], [6.45, 5.67, 3.83], [6.54, 7.78, 2.42], [1.71, 9.36, 4.84], [4.22, 3.26, 5.85], [9.24, 9.58, 4.83], [5.43, 0.82, 4.13], [7.85, 8.78, 9.04], [5.24, 3.1, 8.61], [4.24, 8.24, 1.71], [10.1, 7.37, 8.54], [9.99, 5.75, 1.95], [7.41, 9.94, 6.82], [8.7, 1.85, 3.75], [2.02, 0.68, 8.85]], "Ta": [[8.4, 3.51, 8.82], [10.02, 9.72, 7.48], [6.66, 8.5, 4.79], [0.62, 7.14, 5.9], [1.68, 1.62, 1.21]]}}, "density": {"method": "The volume that VASP's r²SCAN gave after the learned potential's quench.", "known_error": "Against 31 measured amorphous metals it was 3% high on average, and its root-mean-square error in a change was 9%.", "g_per_cm3": 8.72}}